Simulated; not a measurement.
{"film": "amorphous In–Ga–Zn oxide (In:Ga:Zn = 5:1:6)", "defect": "an oxygen vacancy", "method": "Plane-wave PAW DFT in VASP 6.6.1, with the potentials In_d, Ga_d_GW, Zn, O and H, at 450 eV, in a periodic amorphous cell of about 72 metal atoms, made self-consistent at the one k-point (¼, ¼, ¼). Each run begins with a rough one in PBEsol, which in a charged cell gives a BRMIX warning, as it starts from neutral atoms. Every run is a single point at a structure that r²SCAN relaxed in our DFT code, in a cell that a learned potential had quenched. A defect's structure is a minimum from a search about one site. It needn't be the lowest there, nor its charge the stable one. The cell has one defect for about 100 O, and a uniform background cancels any charge. Its O are matched to the perfect film's by the least movement, which also names any vacant site, and a distance from the defect is from the nearest of that site and its H. r²SCAN and LAK are meta-GGAs, and HSE06 is a screened hybrid. A quadrupole coupling, as NMR sees it, is C_Q = eQV_zz/h, where V_zz is the largest principal value in size of the electric field gradient at the nucleus, with the atoms at rest and no spin. η is that tensor's asymmetry, from 0 to 1, and near 1 the sign of C_Q means little. Q is 2.85783 for ²H, −25.58 for ¹⁷O, 772 for ¹¹⁵In, 107 for ⁷¹Ga and 122 for ⁶⁷Zn, in mb (Pyykkö, Mol. Phys. 116, 1328, 2018), the last good to 8%. The cores are frozen, so their polarisation is left out. The atoms described are any H, any hydroxyl's O, the nearest metal to any H on metal and, where electrons are trapped, the nearby metal or pair of metals whose spheres gain most s electrons in r²SCAN. Beside an H, those must also match the metals that hold the electrons in our DFT code. If that leaves no O or no metal, the most changed one is added, which is that within 4 Å whose 1s level the defect moves most, up or down. In, Ga and Zn count as bonded to O within 2.65, 2.35 and 2.5 Å, and to H within 2.45, 2.2 and 2.25, and H to O within 1.3.", "film's_making": "The film is modelled by 7 cubic, periodic and stoichiometric cells of 162 atoms, with no surface and no hydrogen of their own. A learned potential cooled each from a melt, at 10 K/ps from 1,900 to 700 K, at no pressure. 1 more of this film's cells was dropped for beginning to crystallise. r²SCAN relaxed the cells to zero pressure, though a cube keeps a shear stress of about 1 GPa, and aged them: it put a vacancy (neutral, and +2) or a proton at each O, or a hydride beside each metal atom, relaxed, undid that and relaxed again, and kept any form that was over 0.04 eV lower with no O–O or metal–metal bond. A wider search can still find lower ones. A sputtered or ALD film isn't made so, and its structure may differ.", "known_errors": "Against PySCF's r²SCAN with all electrons in 11 small molecules, the gradients at In, Ga and Zn were on average 10 to 12% too small with the usual potentials, and 2 to 4% with semicore ones, which free the next s and p shells. With either they were about 4% too small at O, and 3% too large at H. In four cells of amorphous InGaZnO₄, semicore potentials raised In's by 10%, Ga's by 9% and Zn's by 4%. No value here is corrected for that. In five defects' cells with the usual potentials, a cutoff of 600 eV or four k-points moved an element's in r²SCAN by under 1% on average. No larger cell was tried, and no second code has repeated a film.", "lab_check": "Against seven measured couplings of Zn, Ga and O in crystalline oxides and hydroxides, r²SCAN's median miss was 20%, which misses our bar of 15%, LAK's 20% and HSE06's 18%. r²SCAN's were 20 to 26% too small at three Ga, 43% at the one Zn, and up to 17% too large at three O. With semicore potentials, which we tried afterwards, its median miss was 18%. We found none at In or H, or in a film.", "series": "Quadrupole couplings: oxygen vacancies in amorphous In–Ga–Zn oxide (In:Ga:Zn = 5:1:6)", "cell": {"name": "cell 4, site 100", "atoms_with_no_defect": "In30 Ga6 Zn36 O90", "side_Å": 12.75, "film's_density_g/cm³": 6.14}, "charge": "0", "metals_about_the_vacant_site_in_the_perfect_film": "In2GaZn", "atoms_within_4_Å_of_the_defect_or_described_below,_by_their_numbers_in_this_cell,_xyz_in_Å": "the vacant site: 0.00 0.00 0.00; Ga 33: -1.15 0.01 1.16; In 28: 1.53 0.24 0.97; Zn 40: 0.05 -1.14 -1.96; O 136: 1.54 1.97 -0.15; In 4: -0.38 2.56 -0.61; O 90: -2.43 -1.09 0.34; O 153: -1.58 1.89 1.14; O 149: 2.23 -1.76 0.81; O 86: -1.71 1.74 -1.90; O 128: -1.79 -1.16 -2.56; O 111: -1.56 -0.28 2.95; O 160: 0.44 0.45 -3.30; O 129: 1.89 -1.64 -2.28; O 131: -0.36 -3.18 -1.27; O 88: 1.35 -0.27 3.19; In 13: -1.61 -3.12 0.40; Zn 51: -3.17 -0.10 -1.58; Zn 63: 1.38 -2.16 2.56; O 94: -0.53 -2.93 2.18; Zn 46: 2.36 0.04 -3.17; O 76: 3.56 0.57 1.68", "about_this_form": ["In r²SCAN this form's highest filled level lies 0.3 to 0.7 eV under the conduction edge. "], "nuclei": [{"nucleus": "¹⁷O of atom 76", "is": "the most changed O within 4 Å", "neighbours_(and_how_many_O_each_metal_has)": "Zn at 1.94 Å (5 O), In at 2.04 Å (6 O), In at 2.18 Å (4 O)", "from_the_defect_Å": 3.98, "in_the_perfect_film": "Zn at 1.97 Å (5 O), In at 2.04 Å (6 O), In at 2.15 Å (5 O), Zn at 2.41 Å (5 O)", "moved_from_there_Å": 0.3, "in_the_perfect_film_in_r²SCAN": {"C_Q_MHz": 3.31, "η": 0.55}, "C_Q_MHz": {"r²SCAN": 3.76, "LAK": 3.54, "HSE06": 3.92}, "η": {"r²SCAN": 0.68, "LAK": 0.69, "HSE06": 0.7}}, {"nucleus": "⁷¹Ga of atom 33", "is": "a metal with a share of the trapped electrons", "neighbours": "O at 1.85, 1.87 and 1.93 Å; nearest metal In at 2.70 Å", "from_the_defect_Å": 1.64, "in_the_perfect_film": "O at 1.82, 1.82, 1.84 and 1.88 Å; nearest metal Zn at 3.15 Å", "moved_from_there_Å": 0.29, "s_electrons_gained_in_r²SCAN": 0.09, "in_the_perfect_film_in_r²SCAN": {"C_Q_MHz": 25.6, "η": 0.08}, "C_Q_MHz": {"r²SCAN": 14.5, "LAK": -15.4, "HSE06": 15.0}, "η": {"r²SCAN": 0.88, "LAK": 0.98, "HSE06": 0.91}}, {"nucleus": "¹¹⁵In of atom 28", "is": "a metal with a share of the trapped electrons", "neighbours": "O at 2.07, 2.13, 2.18 and 2.28 Å; nearest metal Ga at 2.70 Å", "from_the_defect_Å": 1.83, "in_the_perfect_film": "O at 2.03, 2.10, 2.13, 2.15 and 2.21 Å; nearest metal Zn at 2.94 Å", "moved_from_there_Å": 0.36, "s_electrons_gained_in_r²SCAN": 0.07, "in_the_perfect_film_in_r²SCAN": {"C_Q_MHz": 382, "η": 0.46}, "C_Q_MHz": {"r²SCAN": 351, "LAK": 355, "HSE06": 374}, "η": {"r²SCAN": 0.24, "LAK": 0.26, "HSE06": 0.26}}], "other_atoms_within_4_Å": {"columns": "the atom (and its neighbours), its distance from the defect in Å, C_Q in MHz in the perfect film in r²SCAN, the same here in r²SCAN, LAK and HSE06, and η here in r²SCAN", "rows": ["Zn 40 (4 O, was 5 O) 2.27 -15.4 42.1 42.7 42.2 0.73", "O 136 (In3) 2.50 3.48 4.48 4.01 4.76 0.42", "In 4 (5 O, was 6 O) 2.66 -328 -285 -284 -302 0.29", "O 90 (In2GaZn) 2.69 4.04 3.86 3.62 4.02 0.48", "O 153 (In3Ga) 2.72 -1.95 -1.38 -1.31 1.40 0.95", "O 149 (In2Zn2) 2.95 2.95 2.76 2.61 2.90 0.59", "O 86 (In2Zn2, was In2Zn) 3.09 4.06 -4.09 -3.82 -4.35 0.70", "O 128 (InZn3) 3.33 -2.48 2.37 2.28 2.41 0.86", "O 111 (Ga2Zn) 3.35 5.20 4.89 4.59 5.03 0.28", "O 160 (InZn3) 3.36 3.38 3.57 3.16 3.83 0.12", "O 129 (InZn3) 3.38 -1.62 1.13 1.06 -1.25 0.96", "O 131 (InZn3) 3.45 -1.30 -1.10 -1.06 -1.20 0.78", "O 88 (In2GaZn) 3.48 -2.66 2.55 2.41 2.70 0.73", "In 13 (5 O) 3.54 136 -133 -132 -140 0.97", "Zn 51 (6 O, was 5 O) 3.54 -22.4 -22.2 -22.8 -22.9 0.74", "Zn 63 (4 O) 3.62 -20.1 -20.3 -20.6 -21.1 0.64", "O 94 (In3Zn) 3.69 2.31 2.41 2.34 2.46 0.72", "Zn 46 (4 O) 3.95 -19.7 -20.7 -21.0 -22.0 0.62"]}, "run_times": ["r²SCAN ground state, with core levels and field gradients, in VASP, 2 runs (161 to 162 atoms): 558 to 743 s each on 16 vCPUs (AMD EPYC).", "LAK ground state, with core levels and field gradients, in VASP (161 atoms): 606 s on 16 vCPUs (AMD EPYC).", "HSE06 ground state, with core levels and field gradients, in VASP (161 atoms): 3,363 s on 16 vCPUs (AMD EPYC)."]}